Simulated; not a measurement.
{"formula": "Ca3In2As4", "space_group": "Pnnm", "property": "point defect", "of": {"defect": "O on As's site", "site": ["As", "4g", 0.2576, 0.5708, 0]}, "method": {"name": "r²SCAN+rVV10 supercell at one k-point, searched from several starting structures in PBEsol, corrected for its size, and set against HSE06's band edges", "program": "VASP 6.6.1, with our DFT code for the band edges and the permittivity, and pydefect 0.10.1 for the correction"}, "notes": ["Charges from +1 to −1 were calculated, in a supercell of 72 atoms whose images lie 10.9 Å apart. There, at one mean-value k-point, away from Γ, VASP relaxed twelve defect structures with PBEsol, and then, with r²SCAN+rVV10, the best at each charge that the defect held. A relaxation stops, often at its first step in the second functional, once it is predicted to gain under 4 meV more in the first or 8 meV in the second, and that gain is counted. One that runs out of steps may have up to 50 meV left. The size correction (after Kumagai and Oba) uses a static permittivity of 16 to 24 by axis. Of two sites it is on the one that is lowest at a charge of +1, by 0.77 eV in PBEsol. Its other charges were started only there, and on another site its levels may differ.", "O₂ is taken as no richer than at 1000 K and 1 bar, and all else is at 0 K."], "caution": "Some of these results are doubtful; see the notes after them.", "values": {"host_band_gap_eV": 0.88, "stable_charges": [1, 0, -1], "transition_levels": [{"charges": "+1/0", "above_valence_band_eV": 0.47, "below_conduction_band_eV": 0.41}, {"charges": "0/-1", "above_valence_band_eV": 0.49, "below_conduction_band_eV": 0.39}], "formation_energy_with_fermi_level_at_valence_band_top_eV": {"+1": 1.78, "0": 2.25, "-1": 2.74}, "formation_energy_with_fermi_level_in_mid_gap_eV": 2.22, "growth_for_these_energies": {"favours_the_defect": "most", "chemical_potentials_from_elements_at_0_K_eV": {"O": -4.14, "As": -0.33}, "in_equilibrium_with": ["solid CaIn₂As₂ (structure by analogy)", "solid CaO from the Materials Project"]}, "unpaired_electrons": {"+1": 0, "0": 1, "-1": 0}, "capture_of_a_carrier": {"charge_before": 0, "captures": "hole", "zero_phonon_line_eV": 0.47, "relaxation_energy_eV": 0.61, "mean_phonon_energy_meV": 16, "huang_rhys_factor": 39.3, "classical_barrier_to_nonradiative_capture_eV": 0.01, "emission_peak_if_radiative_eV": null, "emission_width_at_300_K_eV": null}}, "structure": {"cell": {"a": 6.606, "b": 16.095, "c": 4.314}, "sites": [["Ca", "2a", 0, 0, 0], ["Ca", "4g", 0.2779, 0.1954, 0], ["In", "4g", 0.14, 0.4117, 0], ["As", "4g", 0.2289, 0.827, 0], ["As", "4g", 0.2576, 0.5708, 0]], "relaxed_in": "r²SCAN+rVV10", "starting_structure": "a calculated one from the Materials Project"}, "ground_state": {"method": "r²SCAN+rVV10", "program": "our DFT code", "energy_above_hull_meV_per_atom": 0, "magnetic_order": "none"}, "notes_on_the_results": {"notes": ["Aligned by the mean electrostatic potential, HSE06's valence-band top lies 0.13 eV below r²SCAN+rVV10's, and its conduction-band bottom 0.10 eV above r²SCAN+rVV10's, whose gap is 0.65 eV with the supercell's settings. Unless it is said below, a deep level stays put while those edges move, so its depth changes by that edge's shift.", "At a charge of +1, it has 2 In at 2.24 to 2.32 Å and 2 Ca at 2.42 Å, where As had 2 In at 2.64 to 2.68 Å and 4 Ca at 2.92 to 2.95 Å (of which 2 Ca are now 3.59 Å away), and lies 0.7 Å off the site. At a charge of 0, with one unpaired electron and 38% of the atoms' spin on one In, it has 1 In at 2.13 Å and 2 Ca at 2.22 Å, where As had 2 In at 2.64 to 2.68 Å and 4 Ca at 2.92 to 2.95 Å (of which 2 Ca are now 3.50 Å away and 1 In is now 3.31 Å away), and lies 0.9 Å off the site. At a charge of −1, it has 1 In at 2.11 Å and 2 Ca at 2.18 Å, where As had 2 In at 2.64 to 2.68 Å and 4 Ca at 2.92 to 2.95 Å (of which 2 Ca are now 3.66 Å away and 1 In is now 3.25 Å away), and lies 1.1 Å off the site.", "At a charge of 0 the defect can capture a hole from the valence-band top, which frees 0.47 eV. The atoms then move, by 10.3 amu^½ Å in mass-weighted distance, and give 0.61 eV to phonons, which is more than that, so it gives off no light. Of that relaxation, 0.05 eV is the correction for the cell's size, mostly for the ions' polarisation beyond it. The motion and its forces are only those within the cell. By the forces that set off that motion, the phonons' mean energy is 16 meV, and so the Huang–Rhys factor is 39. The two states' parabolas cross 0.01 eV up, which is the classical barrier to capture without light. Any error in HSE06's gap passes into these energies. Stiff modes rule the phonons' mean energy, so the Huang–Rhys factor is a lower bound. In our tests in GaN, this method's emission peaks were 0.15 to 0.9 eV too low.", "The charge 0 is stable by only 0.01 eV, which is within this method's error, so it may not be stable at all. Only the nearest neighbours are listed, so longer bonds may be left out.", "The remaining notes are on the crystal's structure and ground state.", "Learned potentials relaxed some other structures of this formula and put them higher, and DFT didn't calculate them, so one may still be lower.", "At its size, the gap in r²SCAN+rVV10 is typically 20 to 40% too narrow, by our tests, and can be under half the real one."], "on_the_method": {"known_error": "Twenty donors' levels were 0.15 eV from measured ones on average, but the seven deeper than 0.1 eV were 0.4 off and the worst 1.4; formation energies were 0.5 eV off for Schottky and Frenkel pairs, nearly all in halides, and a like calculation of neutral oxygen vacancies was 0.8 eV off."}}, "run_times": {"this_property": ["Our DFT code, r²SCAN single point, 2 runs (18 atoms): 15 s (24 k-points) and 22 s (84 k-points) on 4 vCPUs (AMD EPYC).", "Our DFT code, r²SCAN single point with band energies (18 atoms, 48 k-points, bands at 90 k-points): 24 s on 16 vCPUs (AMD EPYC).", "Our DFT code, r²SCAN single point with band energies (18 atoms, 48 k-points, bands at 4 k-points): 20 s on 4 vCPUs (AMD EPYC).", "Our DFT code, HSE06 single point with band energies (18 atoms, 32 k-points, bands at 1 k-point): 1.9 min on 32 vCPUs (Intel Xeon).", "Our DFT code, r²SCAN single point with band energies (18 atoms, 64 k-points, bands at 4 k-points): 21 s on 4 vCPUs (AMD EPYC).", "Our DFT code, r²SCAN DFPT Γ-point phonons, permittivity and Born charges with their ground state (18 atoms, 84 k-points, further k-points of its own for the field's response): 8.8 min on 16 vCPUs (Intel Xeon).", "pydefect, finite-size charge corrections, 19 runs: 2 to 4 s each on 4 vCPUs (AMD EPYC), summing to 45 s.", "Its runs, timed or not, include those on the perfect crystal, and any on an element, but not those behind its hull of competing phases."]}}